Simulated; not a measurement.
{"formula": "RuGe", "space_group": "P2_13", "property": "point defect", "of": {"defect": "Ru vacancy"}, "method": {"name": "r²SCAN supercell at one k-point, searched from several starting structures in PBEsol, corrected for its size, and set against HSE06's band edges", "program": "VASP 6.6.1, with our DFT code for the band edges and the permittivity, and pydefect 0.10.1 for the correction", "known_error": "This sort of defect wasn't checked systematically, but donors' levels deeper than 0.1 eV were 0.4 eV from measured ones on average, and anion vacancies' 0.6 eV; formation energies were 0.5 eV off for Schottky and Frenkel pairs, nearly all in halides, and a like calculation of neutral oxygen vacancies was 0.8 eV off."}, "notes": ["Charges from +2 to −2 were calculated, in a supercell of 64 atoms whose images lie 9.7 Å apart. There, at one mean-value k-point, away from Γ, VASP relaxed eight defect structures with PBEsol, and then, with r²SCAN, the best at each charge that the defect held. A relaxation stops, often at its first step in the second functional, once it is predicted to gain under 4 meV more in the first or 8 meV in the second, and that gain is counted. One that runs out of steps may have up to 50 meV left. The size correction (after Kumagai and Oba) uses a static permittivity of 54, from our DFT code's perturbation theory with r²SCAN. That functional gives this crystal a direct gap of only 0.29 eV, so the permittivity is a rough one, from a coarse k-mesh that avoids the points of high symmetry.", "This method can miss carriers that trap themselves on low-spin Co in its oxides, so it may miss one on Ru here, and a shallow level may in truth be deep.", "The remaining notes are on the crystal's structure and ground state.", "In an intermetallic compound, boride, carbide or silicide of a transition metal, the gap in r²SCAN can be too wide as well as too narrow."], "caution": "The crystal's structure or ground state is in some doubt; see the notes after the results.", "values": {"host_band_gap_eV": 0.61, "stable_charges": [0, -1, -2], "transition_levels": [{"charges": "0/-1", "above_valence_band_eV": 0.01, "below_conduction_band_eV": 0.6, "kind": "shallow acceptor"}, {"charges": "-1/-2", "above_valence_band_eV": 0.03, "below_conduction_band_eV": 0.58, "kind": "shallow acceptor"}], "formation_energy_with_fermi_level_at_valence_band_top_eV": {"0": 1.16, "-1": 1.17, "-2": 1.2}, "formation_energy_with_fermi_level_in_mid_gap_eV": 0.58, "growth_for_these_energies": {"favours_the_defect": "most", "chemical_potentials_from_elements_at_0_K_eV": {"Ru": 0.0}, "in_equilibrium_with": ["the phases into which the crystal would decompose, in its place", "solid Ru₂Ge₃ from the Materials Project"]}}, "structure": {"cell": {"a": 4.854}, "sites": [["Ru", "4a", 0.3727, 0.3727, 0.3727], ["Ge", "4a", 0.6639, 0.6639, 0.6639]], "relaxed_in": "r²SCAN", "starting_structure": "a calculated one from the Materials Project"}, "ground_state": {"method": "r²SCAN", "program": "our DFT code", "energy_above_hull_meV_per_atom": 7, "magnetic_order": "none"}, "notes_on_the_results": {"notes": ["Aligned by the mean electrostatic potential, HSE06's valence-band top lies 0.24 eV below r²SCAN's, and its conduction-band bottom 0.19 eV above r²SCAN's, whose gap is 0.19 eV with the supercell's settings. Unless it is said below, a deep level stays put while those edges move, so its depth changes by that edge's shift.", "The level (0/−1) is shallow: no deeper state of its hole was found by a search that began in PBEsol, and a hydrogen-like model with a calculated band mass of 1.7 free-electron masses binds it by under 0.01 eV. The level (−1/−2) is shallow: no deeper state of its hole was found by a search that began in PBEsol, and a hydrogen-like model with a calculated band mass of 1.7 free-electron masses binds it by roughly 0.031 eV.", "At a charge of −2, its 7 nearest Ge (at first 2.45 to 2.80 Å away) move about 0.1 Å inwards, and its 6 nearest Ru (at first 2.97 Å away) move by under 0.05 Å on average.", "These energies put the crystal 7 meV per atom above its competing phases of other formulas, which is within the functional's error, so it is taken as level with them, which narrows the chemical potentials' range or fixes them.", "With the Fermi level less than 0.01 eV below the conduction-band bottom its energy is below zero, so it would form until it had pushed the Fermi level back.", "The remaining notes are on the crystal's structure and ground state.", "Learned potentials relaxed some other structures of this formula and put them higher, and DFT didn't calculate them, so one may still be lower."]}, "run_times": {"this_property": ["Our DFT code, r²SCAN single point (8 atoms, 5×5×5 k-mesh): 4 s on 4 vCPUs (AMD EPYC 9R45).", "Our DFT code, HSE06 single point with band energies, 4 runs (8 atoms, 128 k-points): from 33 s (bands at 2 k-points) to 2.5 min (bands at 15 k-points) on 16 vCPUs (AMD EPYC), summing to 7.3 min.", "Our DFT code, r²SCAN single point with band energies (8 atoms, 250 k-points, bands at 4 k-points): 8 s on 4 vCPUs (AMD EPYC).", "Our DFT code, r²SCAN DFPT permittivity and Born charges with their ground state (8 atoms, 5×5×5 k-mesh): 4.9 min on 4 vCPUs (AMD EPYC).", "Our DFT code, r²SCAN DFPT Γ-point phonons with their ground state (8 atoms, 5×5×5 k-mesh): 17 min on 4 vCPUs (AMD EPYC).", "pydefect, finite-size charge corrections, 7 runs: 2 to 3 s each on 4 vCPUs (AMD EPYC), summing to 17 s.", "Its runs, timed or not, include those on the perfect crystal, and any on an element, but not those behind its hull of competing phases."]}}